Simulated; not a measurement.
{"formula": "HfO2", "space_group": "Pca2_1", "property": "point defect", "of": {"defect": "interstitial H"}, "method": {"name": "r²SCAN supercell at one k-point, searched from several starting structures in PBEsol, corrected for its size, and set against HSE06's band edges, with the energies of the states that are stable or nearly so from a larger supercell of 192 atoms", "program": "VASP 6.6.1, with our DFT code for the band edges and the permittivity, and pydefect 0.10.1 for the correction", "known_error": "Hydrogen's levels were 0.07 eV from measured ones on average in eight semiconductors, though in wide gaps it came out deep where a shallow state is also seen; formation energies were 0.5 eV off for Schottky and Frenkel pairs, nearly all in halides, and a like calculation of neutral oxygen vacancies was 0.8 eV off; those tests had no larger supercell."}, "notes": ["Charges from +1 to −1 were calculated, in a supercell of 96 atoms whose images lie 10.5 Å apart. There, at one mean-value k-point, away from Γ, VASP relaxed 19 defect structures with PBEsol, and then, with r²SCAN, the best at each charge that the defect held. A relaxation stops, often at its first step in the second functional, once it is predicted to gain under 4 meV more in the first or 8 meV in the second, and that gain is counted. One that runs out of steps may have up to 50 meV left. The size correction (after Kumagai and Oba) uses a static permittivity of 19 to 24 by axis.", "Only its likeliest places were calculated, so a lower one may have been missed. Only the nearest neighbours are listed, so longer bonds may be left out. HSE06 often makes so wide a gap too narrow, by a few tenths of an eV or, in the widest, by over 2 eV, so levels may lie further from one edge or both than is given, and one just inside the true gap may be missed. The edges' error also passes into the formation energies of charged states, and of those with a shallow or localised carrier.", "The remaining notes are on the crystal's structure and ground state.", "The gap in r²SCAN is typically 20 to 30% too narrow, by our tests."], "values": {"host_band_gap_eV": 6.08, "stable_charges": [1, -1], "transition_levels": [{"charges": "+1/-1", "above_valence_band_eV": 3.9, "below_conduction_band_eV": 2.18}], "formation_energy_with_fermi_level_at_valence_band_top_eV": {"+1": -1.76, "-1": 6.04}, "formation_energy_with_fermi_level_in_mid_gap_eV": 1.28, "growth_for_these_energies": {"favours_the_defect": "most", "chemical_potentials_from_elements_at_0_K_eV": {"H": -0.71}, "in_equilibrium_with": ["H₂ gas at 1000 K and 1 bar"]}}, "structure": {"cell": {"a": 5.247, "b": 5.031, "c": 5.06}, "sites": [["Hf", "4a", 0.0325, 0.233, 0], ["O", "4a", 0.133, 0.43, 0.3602], ["O", "4a", 0.2321, 0.9611, 0.7499]], "relaxed_in": "r²SCAN", "starting_structure": "a calculated one from the Materials Project"}, "ground_state": {"method": "r²SCAN", "program": "our DFT code", "energy_above_hull_meV_per_atom": 20, "magnetic_order": "none"}, "notes_on_the_results": {"notes": ["Aligned by the mean electrostatic potential, HSE06's valence-band top lies 0.71 eV below r²SCAN's, and its conduction-band bottom 0.47 eV above r²SCAN's, whose gap is 4.90 eV with the supercell's settings. These values leave out spin–orbit coupling, which narrows the ground state's gap by 0.05 eV. Unless it is said below, a deep level stays put while those edges move, so its depth changes by that edge's shift.", "With r²SCAN, VASP also relaxed the states that are stable or nearly so in a larger supercell, of 192 atoms whose images lie 14.3 Å apart, and corrected them likewise. That changed their energies by +0.02 eV at +1, 0.00 eV at 0 and +0.04 eV at −1. The results include those changes, while the structures and any other state's energy are the first cell's. Counting from the valence-band top, the first cell alone gave (+1/−1) at 3.89 eV.", "The level (+1/−1) takes more than one electron at once (negative U), and there the charge 0 lies 1.37 eV higher.", "At a charge of +1, it has 1 O at 0.98 Å. At a charge of −1, it has 2 Hf at 1.92 to 1.98 Å and 5 O at 2.12 to 2.34 Å.", "With the Fermi level at the valence-band top, the formation energy is 3.51 eV at a charge of 0. By these runs that charge is never stable.", "H₂ is taken as no richer than at 1000 K and 1 bar, and all else is at 0 K. Steam and hydrogen's other gaseous compounds are counted only as solids at 0 K, so in a crystal that hydrogen reduces easily the true formation energy is higher. With the Fermi level less than 1.76 eV above the valence-band top, or less than 0.04 eV below the conduction-band bottom, its energy is below zero, so it would form until it had pushed the Fermi level back.", "The remaining notes are on the crystal's structure and ground state.", "The crystal lies 20 meV per atom above another structure of this formula, a measured one (COD 1528988) in space group P2_1/c."]}, "run_times": {"this_property": ["Our DFT code, r²SCAN single point (12 atoms, 96 k-points): 13 s on 4 vCPUs (AMD EPYC).", "Our DFT code, HSE06 single point with band energies (12 atoms, 36 k-points, bands at 10 k-points): 60 s on 16 vCPUs (AMD EPYC).", "Our DFT code, r²SCAN single point with band energies (12 atoms, 128 k-points, bands at 4 k-points): 17 s on 4 vCPUs (AMD EPYC).", "Our DFT code, r²SCAN DFPT Γ-point phonons, permittivity and Born charges with their ground state (12 atoms, 96 k-points, further k-points of its own for the field's response): 32 s on 16 vCPUs (AMD EPYC).", "pydefect, finite-size charge corrections, 20 runs: 1 to 2 s each on 4 vCPUs, summing to 39 s.", "Its runs, timed or not, include those on the perfect crystal, and any on an element, but not those behind its hull of competing phases."]}}